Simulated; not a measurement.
{"property": "binding of a point defect to a dislocation", "host": "GaN", "host_structure": "wurtzite", "dislocation": "threading edge (a-type) dislocation", "burgers_vector": "1/3⟨11-20⟩, 3.18 Å long", "line": "[0001]", "glide_plane": "{1-100}", "form": "5/7 ring (rings as seen along the line)", "defect": "B in place of Ga", "series": ["Substitutes for Ga, and its vacancy, at the threading edge (a-type) dislocation (5/7 ring) in GaN, by defect", "B in place of Ga at the dislocations of GaN, by dislocation"], "definition": "The defect's energy in the perfect crystal less that at its best place found at the core, each over the same cell without it, so that a positive value means attraction. The defect is defined by the atoms added and removed, and may take any shape. The main value has the Fermi level 51% of the way up each method's own gap, which is about as near to the middle as the clean cores stay neutral in HSE06, and on each side the charge that HSE06 makes stable there, among those found. The cores' own bands keep their filling.", "cell": "A periodic cell of 680 atoms, 10.4 Å long along the line, has two straight dislocations of opposite sign. Each lies 17 Å from the nearest other, and the cell was strained to cancel its mean stress, except along the line. One dislocation takes the defect.", "method": "Plane-wave PAW DFT in our DFT code, at 0 K, with no vibrations or spin–orbit coupling. Every run has a cutoff of 330 eV (the middle of its fade, and below the program's default for many elements) and Gaussian smearing of 0.01 eV. r²SCAN relaxed the structures, at its own lattice. The values in HSE06 and a dielectric-dependent r²SCAN hybrid (18.4% exact exchange, which is 1/ε∞ in r²SCAN) are single points on those. Each supercell's energy follows our DFT code's search for lower electronic states, magnetic ones included. The reference is a perfect supercell of 672 atoms with the same length along the line. Forces are under 0.02 eV/Å, at the k-point (¼, ¼, ¼). Charged cells have Kumagai and Oba's correction, with r²SCAN's static permittivity (a mean of 9.9), and the two cells are aligned by the potential at the atoms farthest from the cores. A charge counts only where our own test finds its carriers bound to the defect, and not spread through the cell or along a core. A carrier that only a hybrid's own relaxation would trap is missed.", "search": "At the core the learned potential PET-MAD made 62 relaxations, from unlike sites and from random leaps. At each charge of the main search another learned potential relaxed 42 starts. DFT relaxed 20 structures: the lowest of those and some sites picked for their strain or bonding, and at other charges its own lowest and some with a bond opened. The perfect crystal was searched likewise, with 5 in DFT.", "known_errors": "This kind of calculation missed its small check against measurements. In Si, r²SCAN binds neutral O 44% and neutral B 90% more strongly than measured, and neutral Au 53% more weakly, though measurements average over sites. A weaker check of sites, mostly against images of nitride alloys, passed with 9 of 10: in eight cases in GaN, AlN and diamond (four from one experiment) r²SCAN puts the solute on the observed side of the core, as its size alone would, and in GaN it picks the dislocation that gathers more Al, but not the one that gathers more Mg. Binding energies in other hosts, and the charge levels, are unchecked. In 15 repeats, a cell with 1.8 times the atoms changed r²SCAN's binding by 0.025 eV (3%) on average, and by up to 0.08 eV (20%) for a charged dopant in GaAs. In 5, a longer line changed it by 0.016 eV (1%) on average. In 29 random cases, two searches from different seeds, one twice as wide and neither with exchanges of atoms, gave main values within 0.05 eV in 25. For a vacancy and an interstitial in SiC they differed by 0.6 and 0.7 eV (19 and 66%). In 6 cases the energy at some charge differed by over 0.1 eV, so the other charges and the levels are less sure. On 67 bindings in 14 semiconductors, r²SCAN in VASP differed by 0.024 eV (2%) on average, and at most by 0.18 eV (43%), for Cu in InP. That leaves out five in which VASP ended in another spin state, and those in which it gave no value. In 58 tests of r²SCAN, PBEsol and RPBE on small cells, these settings gave forces within 0.5% of those at 600 eV with the default cores.", "charge": {"at_the_core": 0, "in_the_perfect_crystal": 0}, "binding_energy_eV": {"r²SCAN": 2.74, "HSE06": 2.78, "dielectric-dependent r²SCAN hybrid": 3.04}, "agreement": "All find attraction. They span 0.30 eV, or 11% of their mean size.", "by_charge": {"+2": {"r²SCAN at the core": "3 N at 1.47–1.61 Å, 0.0 μB, but not stable while the clean core is neutral, so the core itself may hold these carriers", "r²SCAN in the perfect crystal": "leaves holes in a band"}, "+1": {"r²SCAN at the core": "3 N at 1.53–1.66 Å, 1.0 μB, but not stable while the clean core is neutral, so the core itself may hold these carriers", "r²SCAN in the perfect crystal": "not calculated"}, "0": {"r²SCAN at the core": "3 N at 1.40–1.53 Å, 0.0 μB", "r²SCAN in the perfect crystal": "4 N at 1.66–1.68 Å, 0.0 μB", "binding_eV": {"r²SCAN": 2.74, "HSE06": 2.78}}, "−1": {"r²SCAN at the core": "3 N at 1.40–1.54 Å, 1.0 μB, but not stable while the clean core is neutral, so the core itself may hold these carriers", "r²SCAN in the perfect crystal": "not calculated"}, "−2": {"r²SCAN at the core": "3 N at 1.40–1.54 Å, 0.0 μB, but not stable while the clean core is neutral, so the core itself may hold these carriers", "r²SCAN in the perfect crystal": "leaves electrons in a band"}}, "charge_levels": {"about": "Transitions between the charges that count, in eV above the perfect crystal's valence edge, so with no shallow, hydrogen-like ones. HSE06 has only the charges that r²SCAN makes stable in or near its gap, at the core or in the crystal. The core's are given only within the window in which the clean core stays neutral, as judged by the clean array's bands and by opening a bond to trap two carriers, with like trials of one.", "r²SCAN": {"crystal's_gap": 2.37, "in_the_perfect_crystal": "none found", "window": [1.14, 1.99], "at_the_core": "none found", "binding_eV_with_the_Fermi_level_at_the_window's_ends": [2.74, 2.74]}, "HSE06": {"crystal's_gap": 3.21, "in_the_perfect_crystal": "none found", "window": [1.6, 2.8], "at_the_core": "none found", "binding_eV_with_the_Fermi_level_at_the_window's_ends": [2.78, 2.78]}}, "by_place": {"about": "r²SCAN's binding at each unlike place that it relaxed, with the charge 0 there and in the perfect crystal.", "columns": ["x from the core's middle (Å)", "y", "the clean site's volume (% over the crystal's)", "nearest atoms", "binding (eV)"], "rows": [[-1.6, -0.3, 12.8, "3 N at 1.40–1.53 Å", 2.74], [1.7, -0.3, 13.2, "3 N at 1.40–1.53 Å", 2.72], [-1.1, -0.1, 12.8, "3 N at 1.57–1.75 Å", 1.32], [1.2, -0.1, 13.2, "3 N at 1.57–1.75 Å", 1.31], [0.1, -4.7, -6.9, "4 N at 1.60–1.68 Å", 1.23], [-13.5, 0.7, 0.1, "4 N at 1.65–1.68 Å", -0.01, "between the dislocations"], [0.8, 4.1, 14.3, "3 N at 1.45–1.58 Å", -0.48]]}, "structures_in_r²SCAN": {"about": "Of the main states. Atoms are given in Å from the guest, with z along the line, and at the core y normal to {1-100}. The crystal's nearest neighbours are 1.95 Å apart. A Löwdin charge depends on its basis, and suits only a comparison of the two places.", "clean_core": {"period_ang": 5.18, "in_5.18_ang_of_line": {"rings_of_3_4_5_or_7_atoms": {"4": 1, "5": 2, "7": 2}, "atoms_without_their_four_usual_neighbours": {"Ga bonded to 1 Ga and 3 N": 2, "N bonded to 3 Ga and 1 N": 2}}, "shortest_and_longest_bonds_ang": {"Ga–N": [1.87, 2.1], "Ga–Ga": [2.23, 2.23], "N–N": [1.57, 1.57]}, "least_and_greatest_bond_angle_deg": [81, 135]}, "at_the_core": {"ang_from_the_core's_middle": 1.6, "side": "level with its middle", "clean_site's_Voronoi_volume_percent_over_the_crystal's": 12.8, "clean_site's_neighbours": {"Ga": 1, "N": 3}, "electron's_potential_energy_at_the_clean_site_over_the_far_atoms'_eV": 0.51, "nearest_atoms": "3 N at 1.40–1.53 Å", "ang_off_its_site": 0.61, "host_atoms_that_moved_over_0.3_bonds": 1, "Lowdin_charge_e": 0.3, "moment_added_to_the_cell_muB": 0.0, "atoms": ["B 0.00 0.00 0.00", "N 0.15 0.05 1.39", "N 0.16 -1.33 -0.73", "N -0.59 1.23 -0.70", "Ga -2.45 0.56 -0.07", "Ga -1.35 -2.40 -0.08", "Ga -0.72 1.39 2.40", "Ga 0.20 -1.54 2.42", "Ga 2.87 0.16 0.13", "Ga 1.58 -2.52 -0.08", "Ga -0.51 1.39 -2.65", "Ga 0.24 -1.50 -2.67", "N -2.72 -1.24 -0.75", "Ga -0.19 3.12 -0.06", "N -2.48 0.59 1.87", "N -1.37 -2.47 1.83", "N 2.85 0.21 1.93", "N 3.01 -1.49 -0.77", "N 0.86 0.21 -3.38"]}, "in_the_perfect_crystal": {"nearest_atoms": "4 N at 1.66–1.68 Å", "ang_off_its_site": 0.01, "host_atoms_that_moved_over_0.3_bonds": 0, "Lowdin_charge_e": 0.41, "moment_added_to_the_cell_muB": 0.0, "relaxation_volume_from_the_cell's_pressure_ang3": -13.2, "atoms": ["B 0.00 0.00 0.00", "N -1.36 -0.78 -0.55", "N 0.00 1.57 -0.55", "N 1.36 -0.78 -0.55", "N 0.00 0.00 1.68", "Ga 1.56 -0.90 2.52", "Ga -1.56 -0.90 2.52", "Ga 0.00 1.80 2.52", "Ga -1.54 -2.69 0.01", "Ga 3.10 0.02 0.01", "Ga -3.10 0.02 0.01", "Ga 1.54 -2.69 0.01", "Ga 1.56 2.68 0.01", "Ga -1.56 2.68 0.01", "Ga 0.00 1.78 -2.54", "Ga -1.54 -0.89 -2.54", "Ga 1.54 -0.89 -2.54", "N 0.00 0.00 -3.27"]}}, "run_times": ["r²SCAN relaxation of the host alone in the dipole's cell, with a search for lower electronic states, in our DFT code (680 atoms): 716 s on 32 vCPUs (AMD EPYC).", "a search of a defect's sites and shapes, with the learned potential PET-MAD, 2 runs (672 to 680 atoms): 210 to 233 s each on 16 vCPUs (AMD EPYC).", "r²SCAN relaxation of the defect in the dipole's cell, with a search for lower electronic states, in our DFT code, 20 runs (680 atoms): 38 to 345 s each on one H100.", "relaxations with a learned potential, and not DFT, 8 runs (672 to 680 atoms): 6 to 19 s each on one shared H100.", "r²SCAN relaxation of the host after the guest has left, in the dipole's cell, with a search for lower electronic states, in our DFT code, 3 runs (680 atoms): 57 to 81 s each on one H100.", "HSE06 single point of the defect in the dipole's cell, with a search for lower electronic states, in our DFT code, 4 runs (680 atoms): 85 to 94 s each on one H100.", "HSE06 single point of the host alone in the dipole's cell, with a search for lower electronic states, in our DFT code (680 atoms): 82 s on one H200.", "r²SCAN relaxation of carriers that the clean core traps, in the dipole's cell, with a search for lower electronic states, in our DFT code, 8 runs (680 atoms): 849 to 7,930 s each on 32 vCPUs (AMD EPYC, Intel Xeon).", "HSE06 single point of carriers that the clean core traps, in the dipole's cell, with a search for lower electronic states, in our DFT code (680 atoms): 81 s on one H200.", "HSE06 single point of carriers that the clean core traps, in the dipole's cell, with a search for lower electronic states, in our DFT code, which lacked memory, which ended unfinished, 2 runs: 1,115 to 1,373 s each on 60 vCPUs (Intel Xeon).", "HSE06 single point of carriers that the clean core traps, in the dipole's cell, with a search for lower electronic states, in our DFT code (680 atoms): 106 s on one H100.", "HSE06 single point of carriers that the clean core traps, in the dipole's cell, with a search for lower electronic states, in our DFT code (680 atoms): 3,462 s on 32 vCPUs (Intel Xeon).", "dielectric-dependent r²SCAN hybrid single point of the defect in the dipole's cell, with a search for lower electronic states, in our DFT code (680 atoms): 130 s on one H100.", "dielectric-dependent r²SCAN hybrid single point of the host alone in the dipole's cell, with a search for lower electronic states, in our DFT code (680 atoms): 101 s on one H200.", "r²SCAN relaxation of the host alone in the perfect supercell, with a search for lower electronic states, in our DFT code (672 atoms): 531 s on 32 vCPUs (AMD EPYC).", "r²SCAN relaxation of the defect in the perfect supercell, with a search for lower electronic states, in our DFT code, 5 runs (672 atoms): 36 to 70 s each on one H100.", "HSE06 single point of the defect in the perfect supercell, with a search for lower electronic states, in our DFT code (672 atoms): 83 s on one H100.", "HSE06 single point of the host alone in the perfect supercell, with a search for lower electronic states, in our DFT code (672 atoms): 81 s on one H100.", "dielectric-dependent r²SCAN hybrid single point of the defect in the perfect supercell, with a search for lower electronic states, in our DFT code (672 atoms): 114 s on one H100.", "dielectric-dependent r²SCAN hybrid single point of the host alone in the perfect supercell, with a search for lower electronic states, in our DFT code (672 atoms): 99 s on one H200."]}